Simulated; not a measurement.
{"formula": "Ti2Pd2InSb", "space_group": "I-42d", "property": "electric field gradients and quadrupole couplings", "method": {"name": "r²SCAN", "program": "dft", "known_error": "In our tests on 74 crystals, 83 quadrupole couplings of various elements lay typically 10% from the measured ones, and within 25% four times in five, though small ones can be far off."}, "notes": ["The gradients are for atoms at rest. Vzz is the tensor's principal value of largest size. A coupling is the size of eQVzz/h, for the isotope's tabulated quadrupole moment Q (Stone, IAEA, INDC(NDS)-0833, 2021).", "Spin–orbit coupling is left out, which can move the gradients at and beside In and Sb. In our tests it moved some heavy elements' by next to nothing, and Bi's in Bi₂Se₃ by over half.", "The remaining notes are on the crystal's structure and ground state.", "In an intermetallic compound, boride, carbide or silicide of a transition metal, the gap in r²SCAN can be too wide as well as too narrow."], "caution": "Some of these results are doubtful; see the notes after them.", "values": {"sites": {"Ti": {"Vzz_1e21_V_per_m2": -1.5, "asymmetry": 0.91, "isotope": "49Ti", "quadrupole_coupling_size_MHz": 8.98, "highest_NQR_line_MHz": 1.75}, "Pd": {"Vzz_1e21_V_per_m2": null}, "In": {"Vzz_1e21_V_per_m2": -0.79, "asymmetry": 0.0, "isotope": "115In", "quadrupole_coupling_size_MHz": 14.7, "highest_NQR_line_MHz": 2.45}, "Sb": {"Vzz_1e21_V_per_m2": 1.48, "asymmetry": 0.0, "Vzz_axis": "along c", "isotope": "121Sb", "quadrupole_coupling_size_MHz": 19.4, "highest_NQR_line_MHz": 5.81}}}, "structure": {"cell": {"a": 6.166, "c": 12.382}, "sites": [["Ti", "8c", 0, 0, 0.2454], ["Pd", "8d", 0.256, 0.25, 0.125], ["In", "4a", 0, 0, 0], ["Sb", "4b", 0, 0, 0.5]], "relaxed_in": "r²SCAN", "starting_structure": "a calculated one from the Open Quantum Materials Database"}, "ground_state": {"method": "r²SCAN", "program": "dft", "energy_above_hull_meV_per_atom": 7, "magnetic_order": "none"}, "notes_on_the_results": {"notes": ["In 10²¹ V/m², Vzz comes out as +2.75 (asymmetry 0.85) at Pd. That isn't given as a value, since it's what is left of large parts that cancel, on which our codes have disagreed.", "By Löwdin's projections, Sb's p orbital along the axis of Vzz holds 1.26 electrons, and the two across it 1.26 each on average. These counts move charge from anions to cations, so they compare only between sites with like neighbours, and to about 0.03 electron. In our tests an imbalance of under 0.2 electron followed the gradient poorly.", "Where the asymmetry is near 1, Vzz's sign and axis say little."]}, "run_times": {"this_property": ["r²SCAN single point with electric field gradients (12 atoms, 144 k-points): 21 s on 4 vCPUs (AMD EPYC).", "r²SCAN single point (12 atoms, 144 k-points): 26 s on 4 vCPUs (AMD EPYC).", "Together these used 3.1 vCPU-minutes."]}}